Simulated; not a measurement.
{"formula": "Ba3ZnB5O10(PO4)", "space_group": "Pmn2_1", "property": "band gap", "method": {"name": "HSE06, without phonons or spin–orbit coupling, but for the values that name the coupling", "program": "dft"}, "notes": ["Coordinates of k are in the reciprocal axes of the conventional cell."], "structure": {"cell": {"a": 10.372, "b": 7.083, "c": 8.222}, "sites": [["Ba", "2a", 0, 0.0286, 0], ["Ba", "4b", 0.2305, 0.4357, 0.2133], ["Zn", "2a", 0, 0.2406, 0.6081], ["B", "2a", 0, 0.5927, 0.4352], ["B", "4b", 0.1224, 0.8989, 0.4503], ["B", "4b", 0.2377, 0.0523, 0.7006], ["P", "2a", 0, 0.5663, 0.9362], ["O", "2a", 0, 0.3895, 0.0456], ["O", "2a", 0, 0.4025, 0.4178], ["O", "2a", 0, 0.5208, 0.7536], ["O", "2a", 0, 0.9708, 0.5102], ["O", "4b", 0.1157, 0.689, 0.4334], ["O", "4b", 0.1231, 0.6812, 0.9762], ["O", "4b", 0.1538, 0.1898, 0.7386], ["O", "4b", 0.1538, 0.9878, 0.2929], ["O", "4b", 0.2276, 0.9303, 0.5688]], "relaxed_in": "r²SCAN", "starting_structure": "a calculated one from the Materials Project"}, "values": {"band_gap_eV": 6.79, "gap_type": "indirect", "valence_top_at": "zone-boundary point k = (0.5, 0, 0.5)", "conduction_bottom_at": "Γ", "least_direct_gap_eV": 6.82, "least_direct_gap_at": "Γ", "band_gap_with_spin_orbit_eV": 6.79}, "ground_state": {"method": "r²SCAN", "program": "dft", "energy_above_hull_meV_per_atom": 0, "band_gap_eV": 5.57, "magnetic_order": "none"}, "notes_on_the_results": {"notes": ["Spin–orbit coupling doesn't change the gap in r²SCAN on this structure, and so is taken not to change HSE06's."], "on_the_method": {"known_error": "In our tests on 19 crystals other than halides to which it gave over 6 eV, HSE06 missed the measured gap, mostly an edge of absorption, by 0.65 eV on average, and was usually too narrow."}}, "run_times": {"this_property": ["HSE06 single point with band energies (48 atoms, 12 k-points, bands at 2 k-points): 53 s on 16 vCPUs (AMD EPYC).", "r²SCAN+SOC single point with band energies (48 atoms, 24 k-points, with a search for the band edges over many further k-points): 4.8 min on 16 vCPUs (AMD EPYC).", "Together these used 92 vCPU-minutes.", "Of these, the runs added for a study of the band edges with spin–orbit coupling (methods run: r²SCAN+SOC) used 78 vCPU-minutes.", "A calculation may also rest on runs that weren't added for it."]}}